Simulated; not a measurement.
{"formula": "BaPu2Cl8", "space_group": "P-1", "property": "effective masses", "method": {"name": "r²SCAN+rVV10 without spin–orbit coupling or phonons, as the bare bands' conductivity masses, averaged over each edge's carriers at 300 K", "program": "The DFT code and BoltzTraP2 26.3.1"}, "notes": ["A carrier's mass is the harmonic mean over directions.", "The distance to the next band is the least at one k-point, among the states within 0.1 eV of the edge.", "A density-of-states mass is that of one band with both spins which would hold as many carriers.", "The moments are held in their order, which a real crystal may have lost at 300 K. Another order, even of nearly the same energy, can halve or double a heavy mass.", "Values are capped at 50 mₑ. A heavier mass is only rough, and the interpolation's noise can make it far too light.", "In reality an actinide's 5f bands are much changed by spin–orbit coupling and by correlation, which are left out, so the figures for any edge that is made of them are only a rough guide.", "Coordinates of k are in the reciprocal axes of the conventional cell.", "The remaining notes are on the crystal's structure and ground state.", "A partly filled 5f shell has several states in r²SCAN, and a calculation can end in one that is up to 0.1 eV per atom above the lowest, with another gap and another ranking of the magnetic orders. An order of the 5f electrons can distort a crystal far more here than it really does: in our tests it strained a cubic one by 3.5%.", "r²SCAN puts the filled 5f levels of plutonium too high and the empty ones too low, so the real gap may be much wider than r²SCAN's, as it was by 1.5 to 2 eV in our tests of three dioxides.", "With spin–orbit coupling a gap in r²SCAN+rVV10 is usually too narrow, so it needn't be nearer the real one than the gap without.", "r²SCAN+rVV10 can choose the wrong magnetic order, or give one to a crystal that really has none."], "caution": "Some of these results are doubtful; see the notes after them.", "structure": {"cell": {"a": 5.396, "b": 7.324, "c": 7.84, "alpha": 111.53, "beta": 95.41, "gamma": 97.85}, "sites": [["Ba", "1a", 0, 0, 0], ["Pu", "2i", 0.4989, 0.3227, 0.681], ["Cl", "2i", 0.007, 0.7238, 0.2277], ["Cl", "2i", 0.2063, 0.3722, 0.3903], ["Cl", "2i", 0.3685, 0.9305, 0.6536], ["Cl", "2i", 0.4495, 0.6988, 0.9516]], "relaxed_in": "r²SCAN+rVV10", "starting_structure": "a calculated one from the Alexandria database"}, "values": {"electron_mass_mₑ": "over 50", "electron_masses_by_direction_mₑ": {"at 16° from [111]": 30, "at 8° from a": "over 50", "at 7° from [01−1]": "over 50"}, "electron_density_of_states_mass_mₑ": 14, "effective_density_of_conduction_states_at_300_K_per_cm3": 1.3e+21, "conduction_bottom_at": "zone-boundary point k = (0, 0.5, 0)", "distance_to_the_next_conduction_band_of_its_spin_eV": 0.01, "distance_to_the_conduction_bottom_of_the_other_spin_eV": 1.6, "hole_mass_mₑ": 47, "hole_masses_by_direction_mₑ": {"at 4° from a": 28, "at 9° from c": 42, "at 3° from the normal to the ac plane": "over 50"}, "hole_density_of_states_mass_mₑ": 14, "effective_density_of_valence_states_at_300_K_per_cm3": 1.3e+21, "valence_top_at": "near k = (0.42, 0.22, −0.52)", "distance_to_the_next_valence_band_of_its_spin_eV": 0.03, "distance_to_the_valence_top_of_the_other_spin_eV": 1.88}, "ground_state": {"method": "r²SCAN+rVV10", "program": "dft", "energy_above_hull_meV_per_atom": 12, "magnetic_order": "ferromagnetic", "kind_of_order_is_decided_in_this_method": false}, "notes_on_the_results": {"notes": ["Electrons, whose edge lies at the zone-boundary point k = (0, 0.5, 0): 29.6 mₑ at 16° from [111], 70 at 8° from a and 220 at 7° from [01−1], with a harmonic mean of 57. Their density-of-states mass, that of one band with both spins which would hold as many carriers as all their valleys do, is 13.7 mₑ. At the edge's own wavevector, the next band of its spin lies 0.04 eV higher. Among the states within 0.1 eV of the edge, that vertical distance falls to about 0.01 eV. The other spin's edge lies about 1.60 eV higher.", "Holes, whose edge lies at a point near k = (0.42, 0.22, −0.52): 27.5 mₑ at 4° from a, 41.8 at 9° from c and 270 at 3° from the normal to the ac plane, with a harmonic mean of 46.9. Their density-of-states mass, that of one band with both spins which would hold as many carriers as all their valleys do, is 13.8 mₑ. At the edge's own wavevector, the next band of its spin lies 0.06 eV lower. Among the states within 0.1 eV of the edge, that vertical distance falls to about 0.03 eV. The other spin's edge lies about 1.88 eV lower.", "The gap of these bands, 0.82 eV, is well under HSE06's, 3.33, so their edges may be other states than the real ones, or have other shapes.", "The remaining notes are on the crystal's structure and ground state.", "The crystal's relaxation began in space group C2/m with 11 atoms in the primitive cell, and didn't keep that symmetry.", "The ground state's moments on plutonium are the spins alone, without the orbital moments that spin–orbit coupling brings. The real moments on plutonium, and their order, may be quite different, or they may vanish.", "The magnetic order is undecided, since the lowest states are too close to rank with confidence.", "The gap depends on the order: in r²SCAN+rVV10 and on the same k-points, another state, with opposed spins and no net moment, has a gap that is 0.06 eV wider."], "on_the_method": {"known_error": "We have no test on magnets or on bands as narrow as its electrons' and holes', whose masses depend strongly on the functional, and whose real carriers often hop as small polarons."}}, "run_times": {"this_property": ["r²SCAN+rVV10 single point with band energies, 5 runs (11 atoms, 140 k-points, spin-polarised): from 1.9 min (bands at 101 k-points) to 3.3 min (bands at 320 k-points) on 16 vCPUs (Intel Xeon), summing to 12 min.", "BoltzTraP2, band interpolation and Boltzmann transport (11 atoms, 8 bands, 101 irreducible k-points): 6 s on 4 vCPUs (Intel Xeon).", "Together these used 3.2 vCPU-hours."]}}